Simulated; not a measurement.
{"formula": "C6H8FeN8O2S2", "space_group": "C2/c", "property": "band gap and magnetic moments under pressure", "method": {"name": "r²SCAN+rVV10, from cells of slightly less and more volume with the shape and atoms relaxed, at 0 K", "program": "dft", "known_error": "In our tests of r²SCAN on nine mostly stiff crystals without moments, the gap's dE/d ln V was on average 1.0 eV from the measured one and its dE/dP 7 meV per GPa, though a soft crystal's error per GPa can be many times that, and those tests say nothing of a magnet's slopes."}, "notes": ["Its molecules, chains or layers are only weakly bound to one another, so the modulus, and any slope per GPa, is rough.", "The remaining notes are on the crystal's structure and ground state.", "Without a U, the gap in r²SCAN+rVV10 of a compound with moments on an open d shell can be several times too narrow.", "r²SCAN+rVV10 can choose the wrong magnetic order, or give one to a crystal that really has none."], "caution": "Some of these results are doubtful; see the notes after them.", "structure": {"cell": {"a": 19.07, "b": 5.81, "c": 11.693, "beta": 112.07}, "sites": [["Fe", "4c", 0.25, 0.25, 0], ["C", "8f", 0.0841, 0.0953, 0.8523], ["C", "8f", 0.0852, 0.2094, 0.2431], ["C", "8f", 0.129, 0.4145, 0.5466], ["O", "8f", 0.2467, 0.4607, 0.8509], ["N", "8f", 0.0387, 0.0621, 0.2723], ["N", "8f", 0.1542, 0.047, 0.8715], ["N", "8f", 0.1551, 0.1458, 0.3031], ["N", "8f", 0.1745, 0.4595, 0.0358], ["H", "8f", 0.0653, 0.3526, 0.1798], ["H", "8f", 0.0636, 0.2339, 0.8926], ["H", "8f", 0.2175, 0.0513, 0.1895], ["H", "8f", 0.225, 0.3837, 0.3377], ["S", "8f", 0.0656, 0.2434, 0.5604]], "relaxed_in": "r²SCAN+rVV10", "starting_structure": "a measured one from the Crystallography Open Database"}, "values": {"gap_slope_with_pressure_meV_per_GPa": -21.7, "gap_slope_with_log_volume_eV": 0.47, "least_direct_gap_slope_with_log_volume_eV": 0.55, "log_moment_slope_with_log_volume": -0.03, "hydrostatic_bulk_modulus_GPa": 21.8}, "ground_state": {"method": "r²SCAN+rVV10", "program": "dft", "energy_above_hull_meV_per_atom": 295, "band_gap_eV": 1.04, "magnetic_order": "ferromagnetic", "kind_of_order_is_decided_in_this_method": false}, "notes_on_the_results": {"notes": ["With 2% less and more volume (steps of 0.02 in ln V), and the shape and atoms relaxed, in the same magnetic order, the pressure changes by +0.47 and −0.40 GPa, which is a bulk modulus of 21.8 GPa. Each 1% of volume changes a by 0.06%, b by 0.48% and c by 0.45%, and the angles too.", "The r²SCAN+rVV10 gap changes by −9 meV when squeezed and by +10 meV when stretched, so dE/d ln V is 0.47 eV and dE/dP is −21.7 meV per GPa.", "The least direct gap changes by −12 meV when squeezed and by +10 meV when stretched, so its dE/d ln V is 0.55 eV and its dE/dP is −25.1 meV per GPa.", "The integral of the spin density's size, which is 0.15 μB per atom, changes by +0.05% when squeezed and by −0.05% when stretched, so d ln m/d ln V is −0.03. The net moment doesn't change.", "A slope of under 1 eV in the volume is within the method's error, so even its sign is unsure.", "The remaining notes are on the crystal's structure and ground state.", "The magnetic order is undecided, since the lowest states are too close to rank with confidence."]}, "run_times": {"this_property": ["r²SCAN+rVV10 relaxation in a fixed cell, 9 runs (54 atoms, 80 k-points, spin-polarised): from 57 s (1 step) to 4.5 min (9 steps) on 16 vCPUs (AMD EPYC), summing to 24 min.", "r²SCAN+rVV10 single point with band energies, 3 runs (54 atoms, 80 k-points, bands at 27 k-points, spin-polarised): 58 to 63 s each on 16 vCPUs (AMD EPYC), summing to 3.0 min.", "Together these used 7.1 vCPU-hours."]}}